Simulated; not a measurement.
{"reaction": "[In(C₃H₄N₂)₂(H₂O)₄]³⁺ + C₃H₄N₂ ⇌ [In(C₃H₄N₂)₃(H₂O)₃]³⁺ + H₂O", "what": "Binding of C₃H₄N₂, to give In(III) with 3 × imidazole, at a net charge of +3", "ligand": {"name": "imidazole", "as_a_neutral_molecule": "C₃H₄N₂", "SMILES_without_its_movable_protons,_and_with_its_donors_numbered": "c1c[n-:1]c[n:2]1"}, "about": "An equilibrium in water at 25 °C and infinite dilution, of the sort that decides what wet etches, cleans and polishes dissolve and keep in solution. A complex here has one central atom, and is given in its lowest form found, with whatever number of bound waters that has. Ions and ligands are crossed to fill series, so many of these species would really precipitate, polymerise or react further, or form too slowly to be seen, and none of that is considered.", "series": ["Binding of C₃H₄N₂, to give M(III) with 3 × imidazole, at a net charge of +3", "Binding of L, with a charge of 0, to give In(III) with 3 × L, at a net charge of +3", "Binding of C₃H₄N₂, to give In(III) with n × imidazole, at a net charge of +3"], "method": {"solvent": "There are two models of the water, both inside a continuum. The fuller one gives each solute 12 explicit outer waters, beyond any that are bound to its centre. The other has no outer waters. The continuum has no hydrogen bonds, and hydrates small or highly charged ions too weakly, so without outer waters a reaction that neutralises charge is often too favourable by many powers of ten.", "structures": "The learned potential OrbMol-v2, with a cheap continuum and corrections from DFT, searched the number of bound waters, the donors, the protons' places, the shape and the conformation. The lowest forms were then relaxed in B3LYP-D4 by PySCF, in C-PCM water with SMD's radii, with def2-SVP on H to F, def2-TZVP on heavier atoms (less the main groups' f functions), and diffuse functions on N, chalcogens and halogens. They were ranked by their free energy in ωB97M-V, the main method, less 8 kJ/mol for each bound water, which is our estimate of its gain from outer waters. The lowest was given outer waters, as were any close second and any likely form with one or two more bound waters, which may last only among outer ones. The lowest of those was then taken, by that method and the potential's vibrations, or by DFT's own where those were in doubt. It's used in every method. The model with no outer waters uses the form from which that cluster was begun, which needn't be its own lowest. Except under its clusters, a species is described below as it is with no outer waters.", "outer_waters": "The learned potential searched about 250 arrangements of the outer waters on that form, and B3LYP-D4 relaxed the whole of the likeliest cluster in which the solute keeps its protons and ligands. Its vibrations are from one-sided differences of DFT's forces, less the potential's estimate of their anharmonic error. A solute X has the chemical potential of X(H₂O)₁₂, less that of (H₂O)₁₂ at a twelfth of the liquid's concentration. One minimum so stands for the liquid's many arrangements. Bound waters may come off as it relaxes, which leaves more than 12 outer ones, and those further ones are subtracted at water's own chemical potential. The solute's conformation isn't searched again among the waters, so it may keep an inner hydrogen bond that they would really open. A free ligand, or an ion with only water's ligands, usually has the mean of two or three independent searches. Any CCSD(T) value with outer waters is ωB97M-V's, plus what CCSD(T) changes in the reaction without them, in which each proton is for this counted as H₃O⁺ less H₂O. There is none if a species has another form among the waters.", "free_energies": "All methods share the terms for nuclear motion: a rigid rotor with B3LYP-D4's unscaled harmonic vibrations, from differences of its forces, with Grimme's free-rotor entropy for modes under about 100 cm⁻¹. Small imaginary wavenumbers, which waters' nearly free turns often give, count as real. The terms include the spin's multiplicity and the symmetry number, which for a complex and its clusters is that of its donors on the nearest ideal polyhedron, halved if it's chiral and its ligand isn't. A linear complex has the whole molecule's, if that is larger. Other forms, conformers and orbital degeneracy aren't counted. Solutes are at 1 mol/L, and water is the pure liquid.", "energies": "Final energies are single points by PySCF, in the def2-TZVPD basis with density fitting, in SMD's continuum of water at 25 °C, with SMD18's radii for Br and I and at least 2 Å for each metal. Elements past Kr have def2's scalar-relativistic core potentials, and there is no other relativity, no spin–orbit coupling and no counterpoise correction. The second continuum is C-PCM, with 1.2 times the van der Waals radii (1.32 Å for H, and at least 2.4 Å for metals) and no surface tensions. The values in a vacuum are on the same structures. There most ions with two or more negative charges don't bind their last electrons, which only the basis holds in.", "water": "With outer waters, a water molecule's chemical potential is the step from (H₂O)₁₂ to (H₂O)₁₃, by the means of about 16 searches of each. Without them, it's that of one molecule in the continuum, at 55.34 mol/L.", "properties": "Charges, spins and Wiberg's bond orders are of ωB97M-V's orbitals in SMD, in intrinsic atomic orbitals that are built on the free atoms' Hartree–Fock orbitals. The frontier levels are that calculation's too, where the lowest empty one is often a diffuse state, and the dipole is about the centre of mass.", "tests": "Of 464 species that were searched again with twice the starts, 13 came out over 14 kJ/mol lower with outer waters, which is 2.5 powers of ten in a constant, and 13 as much higher. The largest fall was 25 kJ/mol. Of 925 searches of outer waters on ions that had several, 1 ended over 25 kJ/mol above their middle one, or the lower of two. Such a stray is left out, but wouldn't be noticed in a complex with a ligand, which nearly always has only one. In 189 reactions with no outer waters, ωB97M-V/def2-QZVPPD was 2.9 kJ/mol from the main method on average (4.2% of their free energies' mean size). In 189 reactions with no outer waters, ωB97M-V by Psi4 was 0.9 kJ/mol from the main method on average (1.3% of their free energies' mean size).", "runs": "The runs below include those on rival forms, whose warnings needn't apply to the forms that are used."}, "results": [{"model": "with 12 outer waters", "equation": "[In(C₃H₄N₂)₂(H₂O)₄]³⁺ + C₃H₄N₂ ⇌ [In(C₃H₄N₂)₃(H₂O)₃]³⁺ + H₂O", "known_error": "Against 553 binding constants that were measured, or follow from measured constants, ωB97M-V's values with 12 outer waters were 2.5 powers of ten off on average (50% of their mean size), with a mean error of +1.8. The other methods' average misses were: PBE0-D3(BJ) 3.3, r²SCAN-D4 2.9, CCSD(T) 2.5 (on 131). Between like-charged cases that differ only in the ion or the ligand, the 2741 changes were off by 67% of their measured mean size, and 92% of the 1754 of a power of ten or more had the right sign. Within one oxidation state, the 2708 changes were off by 67% of their measured mean size, and 92% of the 1736 of a power of ten or more had the right sign. The check of ωB97M-V, whose marks were 2 powers of ten, 50% and 85%, was missed. For the 270 with a ligand that we class, like this one, as binding by one donor, the mean error was +0.3, with a standard deviation of 1.9. For the 17 with this ion, the mean error was +0.4, with a standard deviation of 2.4. For the 24 with this ligand, the mean error was +1.0, with a standard deviation of 1.2. Too few have this case's charges to give an error for those.", "scatter": "Independent searches of one solute's outer waters scatter by about 6 kJ/mol, which here is a standard deviation of about 1.5 in the value.", "log₁₀ K of binding": {"ωB97M-V": 2.6, "PBE0-D3(BJ)": 2.5, "r²SCAN-D4": 1.9}, "agreement": "The 3 methods agree in sign, and span 0.7, or 27% of ωB97M-V's value. They share the structures and the model of the water, whose errors aren't in that spread."}, {"model": "with no outer waters", "equation": "[In(C₃H₄N₂)₂(H₂O)₄]³⁺ + C₃H₄N₂ ⇌ [In(C₃H₄N₂)₃(H₂O)₃]³⁺ + H₂O", "known_error": "Against 553 binding constants that were measured, or follow from measured constants, ωB97M-V's values with no outer waters were 9.3 powers of ten off on average (185% of their mean size), with a mean error of +9.3. The other methods' average misses were: PBE0-D3(BJ) 10.0, r²SCAN-D4 10.1, LC-ωPBE-D3(BJ) 10.4, CCSD(T) 9.1 (on 188). Between like-charged cases that differ only in the ion or the ligand, the 2741 changes were off by 121% of their measured mean size, and 93% of the 1754 of a power of ten or more had the right sign. Within one oxidation state, the 2708 changes were off by 120% of their measured mean size, and 93% of the 1736 of a power of ten or more had the right sign. The check of ωB97M-V, whose marks were 2 powers of ten, 50% and 85%, was missed. For the 270 with a ligand that we class, like this one, as binding by one donor, the mean error was +6.9, with a standard deviation of 5.1. For the 17 with this ion, the mean error was +11.2, with a standard deviation of 5.1. For the 24 with this ligand, the mean error was +1.2, with a standard deviation of 1.1. Too few have this case's charges to give an error for those.", "log₁₀ K of binding": {"ωB97M-V": 5.7, "PBE0-D3(BJ)": 5.8, "r²SCAN-D4": 4.9, "LC-ωPBE-D3(BJ)": 6.6}, "agreement": "The 4 methods agree in sign, and span 1.7, or 30% of ωB97M-V's value. They share the structures and the model of the water, whose errors aren't in that spread.", "in_another_continuum": {"ωB97M-V in C-PCM": 10.5}}], "free_energy's_parts_kJ_per_mol": {"ωB97M-V energy in a vacuum": -170.0, "ωB97M-V SMD solvation": 123.7, "B3LYP-D4 nuclear motion, with spin and symmetry": 14.0, "total with no outer waters": -32.3, "ωB97M-V change to the model with outer waters": 17.3, "total with 12 outer waters": -15.0}, "species": [{"species": "[In(C₃H₄N₂)₂(H₂O)₄]³⁺", "spin": "singlet", "coordination_number": 6, "shape": "octahedral", "opposite_each_other": ["H₂O and H₂O", "H₂O and H₂O", "ring N of C₃H₄N₂ and ring N of C₃H₄N₂"], "bonds_to_the_centre": [{"donor": "ring N of C₃H₄N₂", "B3LYP-D4_lengths_Å": [2.164, 2.165], "ωB97M-V_bond_orders": [0.45, 0.45]}, {"donor": "H₂O", "B3LYP-D4_lengths_Å": [2.253, 2.258, 2.259, 2.26], "ωB97M-V_bond_orders": [0.29, 0.29, 0.28, 0.29]}], "ωB97M-V_charges_e": {"In": 1.62, "C₃H₄N₂, on average": 0.33, "H₂O, on average": 0.18}, "the_ligands'_movable_protons_are_on": {"ring N": 2}, "most_positive_proton": {"on": "O", "ωB97M-V_charge_e": 0.443, "B3LYP-D4_bond_length_Å": 0.973}, "ωB97M-V_levels_eV": {"highest filled": -9.671, "lowest empty": 0.139}, "ωB97M-V_dipole_D": 3.18, "ωB97M-V_SMD_solvation_energy_kJ_per_mol": -1611.7, "B3LYP-D4_zero_point_energy_kJ_per_mol": 648.5, "symmetry_number": 8, "searched": {"relaxations by the learned potential": 660, "constitutions ranked by DFT": 18, "forms that DFT began to relax": 10}, "other_forms": [{"form": "[In(C₃H₄N₂)₂(H₂O)₅]³⁺", "spin": "singlet", "shape": "pentagonal bipyramidal", "donors": {"ring N of C₃H₄N₂": 2, "H₂O": 5}, "the_ligands'_movable_protons_are_on": {"ring N": 2}, "free_energy_above_it_with_no_outer_waters_kJ_per_mol": {"ωB97M-V": 8.1, "PBE0-D3(BJ)": 14.5, "r²SCAN-D4": 7.4, "LC-ωPBE-D3(BJ)": 16.6}}], "forms_compared_with_outer_waters": {"about": "Each is from its own search, and as DFT left it. Their free energies are by ωB97M-V and the learned potential's vibrations, and are unsure by about 10 kJ/mol. ", "forms": [{"form": "[In(C₃H₄N₂)₂(H₂O)₄]³⁺", "spin": "singlet", "shape": "octahedral", "donors": {"ring N of C₃H₄N₂": 2, "H₂O": 4}, "the_ligands'_movable_protons_are_on": {"ring N": 2}, "free_energy_kJ_per_mol": 0}, {"form": "[In(C₃H₄N₂)₂(H₂O)₅]³⁺", "spin": "singlet", "shape": "pentagonal bipyramidal", "donors": {"ring N of C₃H₄N₂": 2, "H₂O": 5}, "the_ligands'_movable_protons_are_on": {"ring N": 2}, "free_energy_kJ_per_mol": 31}]}, "its_clusters_with_outer_waters": [{"hydrogen_bonds_given_to_the_outer_waters": 9, "hydrogen_bonds_taken_from_them": 0, "ωB97M-V_charge_on_them_e": 0.73, "B3LYP-D4_bonds_to_the_centre_Å": {"ring N of C₃H₄N₂": [2.192, 2.2], "H₂O": [2.204, 2.232, 2.234, 2.242]}, "ωB97M-V_chemical_potential_less_that_with_no_outer_waters_kJ_per_mol": -60.2}]}, {"species": "C₃H₄N₂", "spin": "singlet", "the_ligands'_movable_protons_are_on": {"ring N": 1}, "most_positive_proton": {"on": "N", "ωB97M-V_charge_e": 0.364, "B3LYP-D4_bond_length_Å": 1.018}, "ωB97M-V_most_negative_donor's_charge_e": -0.49, "ωB97M-V_levels_eV": {"highest filled": -8.855, "lowest empty": 1.302}, "ωB97M-V_dipole_D": 5.42, "ωB97M-V_SMD_solvation_energy_kJ_per_mol": -39.2, "B3LYP-D4_zero_point_energy_kJ_per_mol": 186.9, "symmetry_number": 1, "searched": {"relaxations by the learned potential": 132, "constitutions ranked by DFT": 1, "forms that DFT began to relax": 1}, "its_clusters_with_outer_waters": [{"hydrogen_bonds_given_to_the_outer_waters": 1, "hydrogen_bonds_taken_from_them": 1, "ωB97M-V_charge_on_them_e": -0.06, "ωB97M-V_chemical_potential_less_that_with_no_outer_waters_kJ_per_mol": 12.3}, {"hydrogen_bonds_given_to_the_outer_waters": 1, "hydrogen_bonds_taken_from_them": 2, "ωB97M-V_charge_on_them_e": -0.07, "ωB97M-V_chemical_potential_less_that_with_no_outer_waters_kJ_per_mol": 14.3}, {"hydrogen_bonds_given_to_the_outer_waters": 1, "hydrogen_bonds_taken_from_them": 2, "ωB97M-V_charge_on_them_e": -0.08, "ωB97M-V_chemical_potential_less_that_with_no_outer_waters_kJ_per_mol": 11.4}]}, {"species": "[In(C₃H₄N₂)₃(H₂O)₃]³⁺", "spin": "singlet", "coordination_number": 6, "shape": "octahedral", "opposite_each_other": ["H₂O and ring N of C₃H₄N₂", "H₂O and ring N of C₃H₄N₂", "H₂O and ring N of C₃H₄N₂"], "bonds_to_the_centre": [{"donor": "ring N of C₃H₄N₂", "B3LYP-D4_lengths_Å": [2.192, 2.193, 2.193], "ωB97M-V_bond_orders": [0.42, 0.42, 0.42]}, {"donor": "H₂O", "B3LYP-D4_lengths_Å": [2.265, 2.268, 2.272], "ωB97M-V_bond_orders": [0.28, 0.28, 0.28]}], "ωB97M-V_charges_e": {"In": 1.55, "C₃H₄N₂, on average": 0.31, "H₂O, on average": 0.18}, "the_ligands'_movable_protons_are_on": {"ring N": 3}, "most_positive_proton": {"on": "O", "ωB97M-V_charge_e": 0.441, "B3LYP-D4_bond_length_Å": 0.973}, "ωB97M-V_levels_eV": {"highest filled": -9.568, "lowest empty": 0.161}, "ωB97M-V_dipole_D": 10.01, "ωB97M-V_SMD_solvation_energy_kJ_per_mol": -1496.3, "B3LYP-D4_zero_point_energy_kJ_per_mol": 773.9, "symmetry_number": 3, "searched": {"relaxations by the learned potential": 264, "constitutions ranked by DFT": 7, "forms that DFT began to relax": 9}, "other_forms": [{"form": "[In(C₃H₄N₂)₃(H₂O)₄]³⁺", "spin": "singlet", "shape": "pentagonal bipyramidal", "donors": {"ring N of C₃H₄N₂": 3, "H₂O": 4}, "the_ligands'_movable_protons_are_on": {"ring N": 3}, "free_energy_above_it_with_no_outer_waters_kJ_per_mol": {"ωB97M-V": 19.2, "PBE0-D3(BJ)": 25.1, "r²SCAN-D4": 17.2, "LC-ωPBE-D3(BJ)": 26.7}}, {"form": "[In(C₃H₄N₂)₃(H₂O)₂]³⁺", "spin": "singlet", "shape": "trigonal bipyramidal", "donors": {"ring N of C₃H₄N₂": 3, "H₂O": 2}, "the_ligands'_movable_protons_are_on": {"ring N": 3}, "free_energy_above_it_with_no_outer_waters_kJ_per_mol": {"ωB97M-V": 19.4, "PBE0-D3(BJ)": 14.0, "r²SCAN-D4": 21.8, "LC-ωPBE-D3(BJ)": 12.9}}], "B3LYP-D4_harmonic_wavenumbers_cm⁻¹": "20 23 33 35 35 41 63 69 79 104 108 125 133 142 143 158 163 168 190 190 197 216 216 236 305 310 347 450 452 464 623 624 626 636 645 648 654 655 655 689 689 691 766 767 768 870 870 871 896 896 897 932 932 932 966 967 968 1074 1075 1076 1106 1106 1108 1137 1138 1140 1205 1206 1207 1283 1284 1285 1374 1374 1374 1460 1461 1461 1541 1542 1546 1582 1584 1584 1585 1586 1588 3277 3277 3277 3292 3292 3293 3297 3297 3297 3588 3588 3589 3727 3728 3731 3804 3805 3806", "B3LYP-D4_atoms_Å": "In 0.000 0.000 0.000; C 3.148 1.828 -2.404; C 2.626 1.346 -1.234; N 1.364 0.840 -1.496; C 1.127 1.013 -2.795; N 2.187 1.606 -3.366; H 4.099 2.300 -2.634; H 3.057 1.328 -0.237; H 0.222 0.727 -3.324; C 2.559 0.856 3.430; C 1.549 1.148 2.553; N 1.412 0.085 1.676; C 2.319 -0.829 2.014; N 3.024 -0.390 3.068; H 2.980 1.413 4.263; H 0.921 2.032 2.488; H 2.480 -1.784 1.521; C -1.519 4.062 0.486; C -0.699 3.120 -0.077; N -1.021 1.885 0.460; C -2.012 2.075 1.330; N -2.332 3.378 1.364; H -1.595 5.136 0.342; H 0.088 3.238 -0.816; H -2.495 1.307 1.929; O 0.742 -2.075 -0.538; O -1.548 -0.401 -1.604; O -1.450 -1.126 1.338; H -2.441 -0.073 -1.398; H 0.954 -2.201 -1.479; H -1.030 -1.704 1.999; H 2.261 1.848 -4.354; H -2.093 -1.683 0.866; H 3.778 -0.902 3.524; H -3.061 3.787 1.948; H 0.131 -2.794 -0.304; H -1.656 -1.338 -1.844", "forms_compared_with_outer_waters": {"about": "Each is from its own search, and as DFT left it. Their free energies are by ωB97M-V and the learned potential's vibrations, and are unsure by about 10 kJ/mol. ", "forms": [{"form": "[In(C₃H₄N₂)₃(H₂O)₃]³⁺", "spin": "singlet", "shape": "octahedral", "donors": {"ring N of C₃H₄N₂": 3, "H₂O": 3}, "the_ligands'_movable_protons_are_on": {"ring N": 3}, "free_energy_kJ_per_mol": 0}, {"form": "[In(C₃H₄N₂)₃(H₂O)₄]³⁺", "spin": "singlet", "shape": "pentagonal bipyramidal", "donors": {"ring N of C₃H₄N₂": 3, "H₂O": 4}, "the_ligands'_movable_protons_are_on": {"ring N": 3}, "free_energy_kJ_per_mol": 12}]}, "its_clusters_with_outer_waters": [{"hydrogen_bonds_given_to_the_outer_waters": 8, "hydrogen_bonds_taken_from_them": 0, "ωB97M-V_charge_on_them_e": 0.66, "B3LYP-D4_bonds_to_the_centre_Å": {"ring N of C₃H₄N₂": [2.211, 2.216, 2.225], "H₂O": [2.215, 2.222, 2.237]}, "ωB97M-V_chemical_potential_less_that_with_no_outer_waters_kJ_per_mol": -39.2}], "the_first_cluster's_B3LYP-D4_atoms_Å": "In 0.000 0.000 0.000; C 3.316 1.037 -2.709; C 2.779 0.791 -1.472; N 1.437 0.493 -1.626; C 1.166 0.558 -2.926; N 2.279 0.885 -3.604; H 4.320 1.303 -3.025; H 3.256 0.810 -0.496; H 0.198 0.377 -3.385; C 2.839 1.472 3.007; C 1.807 1.627 2.117; N 1.530 0.396 1.553; C 2.377 -0.481 2.090; N 3.178 0.138 2.972; H 3.350 2.182 3.651; H 1.253 2.521 1.845; H 2.425 -1.541 1.858; C -1.275 4.183 -0.369; C -0.532 3.094 -0.746; N -0.854 2.038 0.086; C -1.769 2.484 0.947; N -2.045 3.773 0.697; H -1.321 5.196 -0.759; H 0.200 2.995 -1.542; H -2.232 1.902 1.739; O 0.684 -2.128 -0.099; O -1.492 -0.481 -1.565; O -1.340 -0.583 1.674; H -2.411 -0.123 -1.403; H 0.970 -2.385 -1.020; H -1.055 -1.393 2.170; H 2.339 0.997 -4.615; H -2.317 -0.676 1.512; H 3.926 -0.318 3.530; H -2.722 4.359 1.230; H -0.025 -2.773 0.130; H -1.580 -1.435 -1.824; O 5.236 -1.029 4.519; H 4.915 -1.582 5.250; H 5.841 -1.606 4.026; O -1.309 -4.011 0.377; H -1.116 -4.961 0.372; H -2.250 -3.917 0.699; O 1.137 -2.842 -2.647; H 1.593 -3.687 -2.774; H 0.179 -3.049 -2.733; O -2.827 5.130 4.738; H -3.049 4.283 5.156; H -3.135 5.801 5.368; O -1.582 -3.093 -2.239; H -1.571 -3.537 -1.358; H -2.335 -3.461 -2.724; O -3.776 -3.601 1.337; H -3.657 -3.766 2.304; H -4.514 -4.180 1.030; O -0.673 -2.890 2.922; H 0.215 -2.987 3.298; H -0.687 -3.446 2.114; O -3.054 -3.876 3.967; H -3.474 -3.246 4.572; H -2.169 -3.494 3.770; O -3.931 0.457 -1.066; H -4.061 0.007 -0.196; H -3.870 1.402 -0.856; O -3.782 5.392 2.167; H -4.724 5.166 2.143; H -3.516 5.304 3.114; O -5.831 -5.206 0.471; H -6.456 -4.751 -0.116; H -5.526 -5.970 -0.045; O -3.970 -0.926 1.280; H -4.010 -1.922 1.267; H -4.531 -0.645 2.019"}], "run_times": ["a search by a learned potential (OrbMol-v2, with a cheap continuum), with single points by B3LYP-D4 in C-PCM water in PySCF (34 atoms): 408 s on 16 vCPUs (Intel Xeon).", "relaxation of the likeliest forms by B3LYP-D4 in C-PCM water, in PySCF, 3 runs (34 to 40 atoms): 82 to 2,135 s each on 16 vCPUs (AMD EPYC, Intel Xeon).", "a search by a learned potential (OrbMol-v2, with a cheap continuum), with single points and forces by B3LYP-D4 in C-PCM water in PySCF, 3 runs (34 to 40 atoms): 817 to 1,103 s each on 16 vCPUs (AMD EPYC, Intel Xeon).", "a search by a learned potential (OrbMol-v2, with a cheap continuum), with single points by B3LYP-D4 in C-PCM water in PySCF, 2 runs (3 to 9 atoms): 18 to 55 s each on 8 vCPUs (AMD EPYC).", "relaxation of the likeliest forms by B3LYP-D4 in C-PCM water, in PySCF, 2 runs (3 to 9 atoms): 17 to 33 s each on 4 vCPUs (AMD EPYC).", "vibrations by B3LYP-D4 in C-PCM water, in PySCF, 2 runs (3 to 9 atoms): 5 to 77 s each on 4 vCPUs (AMD EPYC).", "def2-TZVPD single points in PySCF, in four functionals in SMD water, and in ωB97M-V also in C-PCM and a vacuum, 2 runs (3 to 9 atoms): 11 to 69 s each on 4 vCPUs (AMD EPYC).", "def2-TZVPD single points in PySCF, in four functionals in SMD water, and in ωB97M-V also in C-PCM and a vacuum, 5 runs (31 to 34 atoms): 1,069 to 1,486 s each on 8 vCPUs (AMD EPYC).", "vibrations by B3LYP-D4 in C-PCM water, in PySCF (31 atoms): 1,526 s on 16 vCPUs (AMD EPYC).", "vibrations by B3LYP-D4 in C-PCM water, in PySCF, 5 runs (34 to 40 atoms): 889 to 1,833 s each on 32 vCPUs (AMD EPYC, Intel Xeon).", "a search of outer waters by a learned potential (OrbMol-v2, with a cheap continuum), 7 runs (45 to 76 atoms): 758 to 2,226 s each on 32 vCPUs (AMD EPYC).", "relaxation with outer waters by B3LYP-D4 in C-PCM water, in PySCF, 4 runs (67 to 76 atoms): 1,119 to 3,801 s each on 32 vCPUs (AMD EPYC).", "def2-TZVPD single points in PySCF, in three functionals in SMD water (67 atoms): 1,656 s on 32 vCPUs (AMD EPYC).", "def2-TZVPD single points in PySCF, in three functionals in SMD water, 3 runs (70 to 76 atoms): 901 to 1,654 s each on 60 vCPUs (AMD EPYC, Intel Xeon).", "vibrations with outer waters by B3LYP-D4 in C-PCM water, in PySCF, 13 runs (45 to 73 atoms): 1,220 to 6,020 s each on 32 vCPUs (AMD EPYC, Intel Xeon).", "relaxation with outer waters by B3LYP-D4 in C-PCM water, in PySCF, 3 runs (45 atoms): 362 to 389 s each on 16 vCPUs (AMD EPYC, Intel Xeon).", "def2-TZVPD single points in PySCF, in three functionals in SMD water, 3 runs (45 atoms): 519 to 800 s each on 16 vCPUs (AMD EPYC, Intel Xeon).", "def2-TZVPD single points in PySCF, in four functionals in SMD water, and in ωB97M-V also in C-PCM and a vacuum, 3 runs (37 to 40 atoms): 812 to 1,283 s each on 16 vCPUs (AMD EPYC, Intel Xeon)."]}